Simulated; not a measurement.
{"formula": "Sc4RuZnGa2", "space_group": "R-3m", "property": "orbital make-up of the electronic states", "method": {"name": "r²SCAN, with Löwdin's projections of the states", "program": "our DFT code", "known_error": "In our tests on 61 crystals, our DFT code and VASP agreed within 0.05 eV on a centre and 1 point on a share nine times in ten, but another choice of orbitals often changes a share by 10 to 60% of itself, and typically moves a centre by 0.1 eV, or by 0.3 for an early metal's d and 0.7 for a metal's p."}, "notes": ["Our DFT code projects the states on free atoms' orbitals, made orthogonal by Löwdin's method, and our own script averages over energy, so counts and shares are approximate.", "A shell's centre is the mean energy of the middle 80% of its filled states, over all its element's atoms, and its marks are the means around their 10% and 90% points. Its count includes its share of the bonds, so a formally empty shell has one too.", "In our tests against measurement (in arXiv:1505.05245 and arXiv:2007.11150), r²SCAN put the d states of Zn and Cd 1.6 to 3.2 eV too high.", "Energies are from the Fermi level, and states are counted down to −12 eV, or −17 for Sc 3d, Zn 3d, Ga 4s and Ga 4p. A shell may have gaps between its marks, so its centre is a mean and needn't be a level. Weight in a distant band can pull a mark far out, and the centre too.", "Densities of states are of both spins, and are converged to about 5%, except beside narrow peaks and in dips. Those at the Fermi level are averaged over about 0.1 eV, so beside a steep edge they take in its tail.", "The rest of the states lies in shells that aren't named, such as most elements' outer s, or in no orbital, as between the atoms. Most metals' empty p shells aren't projected on, so their neighbours' counts and shares take in part of that weight.", "The d shell of Sc is wide enough to take in part of the neighbours' states, so its weight in the filled states and at the Fermi level can be too high."], "structure": {"cell": {"a": 4.662, "c": 22.783}, "sites": [["Sc", "6c", 0, 0, 0.1222], ["Sc", "6c", 0, 0, 0.373], ["Ru", "3a", 0, 0, 0], ["Zn", "3b", 0, 0, 0.5], ["Ga", "6c", 0, 0, 0.2494]], "relaxed_in": "r²SCAN", "starting_structure": "a calculated one from the Alexandria database"}, "values": {"filled_shells": {"Sc 3d": {"electrons_per_atom": 1.9, "centre_eV": -1.92, "lower_mark_eV": -5.0, "upper_mark_eV": -0.3}, "Ru 4d": {"electrons_per_atom": 7.4, "centre_eV": -2.25, "lower_mark_eV": -3.1, "upper_mark_eV": -1.4}, "Zn 3d": {"electrons_per_atom": 9.9, "centre_eV": -7.43, "lower_mark_eV": -7.6, "upper_mark_eV": -7.2}, "Ga 4s": {"electrons_per_atom": 1.3, "centre_eV": -6.82, "lower_mark_eV": -7.9, "upper_mark_eV": -3.8}, "Ga 4p": {"electrons_per_atom": 2.8, "centre_eV": -2.42, "lower_mark_eV": -4.7, "upper_mark_eV": -0.9}}, "states_at_the_fermi_level_per_eV_per_atom": 0.44, "mean_states_per_eV_per_atom_in_ranges_from_the_fermi_level": {"−1.5 to 0 eV": 0.54, "−0.3 to 0 eV": 0.48, "0 to 0.3 eV": 0.38, "0 to 1.5 eV": 0.83}, "shares_at_the_fermi_level_percent": {"Sc 3d": 67, "Ru 4d": 9, "Ga 4p": 9, "Ga 4s": 1, "the rest": 13}, "states_at_the_fermi_level_per_eV_per_atom_of_its_element": {"Sc 3d": 0.59, "Ru 4d": 0.33, "Zn 3d": 0.011, "Ga 4s": 0.025, "Ga 4p": 0.16}}, "ground_state": {"method": "r²SCAN", "program": "our DFT code", "energy_above_hull_meV_per_atom": 7, "magnetic_order": "none"}, "notes_on_the_results": {"notes": ["Within 1.5 eV of the Fermi level the density of states, per eV and atom and averaged over about 0.1 eV, is highest (1.58) at +1.35 eV. Within 1.5 eV of the Fermi level it is lowest (0.35) at +0.25 eV."]}, "run_times": {"this_property": ["Our DFT code, r²SCAN single point with density of states (8 atoms, 9×9×9 k-mesh, 17×17×17 k-mesh for the density of states): 26 s on 16 vCPUs (AMD EPYC)."]}}